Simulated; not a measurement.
{"material": "amorphous SiO₂/largely crystalline HfO₂ with an oxide layer of 75% Lu and 25% Pm", "family": "dipole layers between amorphous silica and largely crystalline hafnia", "design": {"dopant": "Pm", "codopant": "Lu", "share": 75}, "added_cations_1e14_per_cm2": {"Lu": 5.44, "Pm": 1.81}, "method": "Learned potentials made this structure. NEP89 quenched the two films, and PET-MAD relaxed them, and then, with every mass set to 25 u, melted the middle of the stack at 5000 K, held it at 3200 K for 4.5 ps, cooled it to 1400 K in 9 ps and then to 100 K, and relaxed it. r²SCAN in our DFT code at 500 eV (PAW, Γ point, dipole correction) then relaxed it for up to 12 steps, towards 0.12 eV/Å. Atoms tagged 0 stayed where the potentials put them, and those tagged 2 moved as one body. The undoped stacks' and crystalline oxides' values were calculated beforehand in our DFT code, with the same PAW files. A threshold shift is the vacuum step of a blank, which is the same stack with a layer of HfO₂, less this stack's. The learned potential is poor for open 4f shells, so it melted La in place of Pm, and only the DFT relaxation tells the two apart. There Pm is trivalent, with its 4f electrons held in the core, so their levels are left out of the gap.", "check_against_measurements": "This method missed its check: for six elements, differences between mean shifts were 0.32 V off, where 0.25 was allowed and predicting no change gives 0.44. That supports a large change's direction, and not its size. The other quantities are unchecked. No measured shift was compared for Lu. No measured shift was compared for Pm.", "limits": "There is no silicon channel, gate metal or fixed charge, and the layer was put at the interface by hand. The potentials have no explicit long-range electrostatics. PET-MAD's energies favour large dipoles more than r²SCAN's do, so it probably exaggerates differences between layers. The slab's free faces can set its gap. The melt's height is fixed by an assumed volume for each oxide, which the added thickness mostly repeats.", "note": "This is one small glass. Its step scatters from glass to glass by 0.6 to 1.2 V, depending on the layer, so only the mean of many is a prediction. A state's shares are as our DFT code divides it among the atoms, and another division would give other shares.", "caution": "Some of these results are doubtful; see the notes after them.", "zero_of_the_shifts": "The blank only adds HfO₂ to HfO₂, which should shift nothing, yet its vacuum step lies 0.26 ± 0.05 V from that of the stack with no layer, for an unknown cause. So the zero of these shifts is unsure by about that much, and those from the blank were mostly more negative than the measured ones.", "threshold_shift_of_all_cells_V": {"mean": -0.288, "standard_error": 0.068, "cells": 128, "mean_from_the_stack_with_no_layer": -0.024}, "r2SCAN": {"vacuum_step_hafnia_less_silica_eV": -2.337, "slab_gap_eV": 3.841, "highest_filled_state_shares": {"O": 0.94, "Si": 0.0, "Hf": 0.04, "Lu": 0.01, "Pm": 0.01}, "lowest_empty_state_shares": {"O": 0.39, "Si": 0.0, "Hf": 0.6, "Lu": 0.0, "Pm": 0.0}, "threshold_shift_V": 1.33, "largest_force_left_eV_per_angstrom": 0.104, "dopants": {"Lu": {"effective_coordination_number": 5.2, "oxygen_bond_angstrom": 2.205, "share_of_its_oxygens_on_Si": 0.52, "share_of_its_oxygens_on_Hf": 0.59}, "Pm": {"effective_coordination_number": 4.83, "oxygen_bond_angstrom": 2.353, "share_of_its_oxygens_on_Si": 0.55, "share_of_its_oxygens_on_Hf": 0.45}}, "Si_O_Si_bridges": 39, "oxygens_on_one_Si": 18, "O_O_bonds": 0}, "structure_from_the_learned_potentials": {"cell_angstrom": [10.5, 10.5, 29.0], "elements": "O Si O Si O O O O O O Si O Si O O O O Si O Si O O O Si O O Si O O O O Si Si Si O O Si O Si O O O O O O O Si Si Si O Si O Si Si O Si O O O O Si O Si Si O O O O O O Si O O Hf O O Hf Hf Hf Hf O Hf O O Hf O Hf Hf Hf Hf O Hf O O O Hf O O Hf Hf O O O O O O O O O O O Hf Hf O O O O O Hf O Hf Hf O Hf Hf O O O Hf O O O O O O O Hf O O O O O O O Lu Lu O O O O Lu Lu O O Lu O O O O O Lu Pm O Pm", "tags": "01110011101001001010010001100110000011100011000111010000011110111111101121121222211212222111122112211222212212121121222121121112222112111112121111111111111111111111", "positions_angstrom": [[3.092, 1.121, 7.499], [7.187, 9.703, 13.558], [5.561, 5.788, 9.307], [4.695, 8.205, 13.067], [2.183, 6.984, 5.707], [3.866, 6.94, 7.748], [1.541, 2.599, 8.78], [6.979, 8.945, 9.52], [1.427, 2.719, 11.249], [9.058, 6.115, 8.417], [1.796, 9.591, 13.392], [5.565, 9.463, 7.34], [1.804, 0.98, 8.464], [10.296, 7.265, 10.412], [3.583, 2.873, 5.684], [0.832, 9.074, 6.346], [9.633, 2.567, 10.091], [8.568, 6.41, 6.906], [2.088, 0.359, 9.897], [7.041, 9.083, 7.902], [3.903, 4.361, 7.982], [8.169, 1.477, 16.505], [1.005, 6.893, 8.019], [4.42, 4.039, 6.467], [9.868, 6.897, 6.017], [5.916, 8.713, 14.042], [6.722, 8.321, 10.976], [9.535, 0.22, 5.338], [8.294, 2.97, 7.967], [9.448, 3.702, 14.639], [2.754, 10.056, 18.256], [8.001, 0.454, 5.87], [0.483, 0.132, 6.072], [3.167, 1.306, 5.893], [6.786, 10.088, 5.133], [8.024, 4.979, 6.284], [0.584, 3.225, 9.885], [5.852, 4.5, 11.715], [1.701, 1.606, 15.022], [7.524, 7.674, 7.148], [7.779, 2.079, 5.692], [0.487, 0.898, 7.519], [5.197, 8.544, 11.541], [7.832, 4.485, 10.054], [7.997, 10.326, 7.4], [5.934, 3.531, 6.674], [3.774, 6.914, 6.104], [8.124, 2.943, 9.592], [2.4, 1.328, 11.22], [8.535, 5.081, 16.721], [7.532, 3.424, 6.616], [7.025, 2.026, 10.278], [3.947, 5.738, 8.855], [5.308, 9.598, 5.743], [4.627, 8.132, 5.392], [0.841, 7.464, 6.495], [4.285, 0.281, 5.326], [3.868, 1.904, 11.363], [3.282, 8.85, 13.592], [7.765, 8.912, 12.135], [9.637, 5.154, 13.976], [4.343, 5.45, 5.639], [10.492, 6.289, 9.173], [6.54, 5.329, 10.487], [0.481, 4.821, 9.738], [0.489, 4.731, 16.795], [2.915, 1.727, 16.125], [3.124, 5.642, 10.244], [8.24, 5.757, 13.383], [1.712, 0.873, 5.261], [9.908, 5.959, 16.591], [1.999, 0.256, 12.322], [3.758, 3.175, 21.861], [6.442, 8.451, 18.543], [2.617, 8.376, 20.158], [8.959, 8.421, 23.815], [4.153, 3.424, 15.588], [10.255, 3.17, 23.443], [2.344, 8.423, 22.342], [5.007, 3.171, 23.445], [6.479, 10.171, 22.053], [6.633, 1.442, 18.056], [6.619, 0.618, 13.143], [9.008, 6.67, 21.858], [9.164, 9.991, 19.684], [8.958, 1.423, 23.815], [10.255, 6.67, 23.443], [10.257, 10.17, 23.444], [7.592, 1.421, 22.34], [1.399, 4.77, 18.618], [2.408, 6.516, 18.302], [4.044, 3.194, 19.782], [0.353, 1.724, 16.046], [9.007, 10.169, 21.858], [3.71, 8.424, 23.819], [9.35, 3.127, 16.576], [1.664, 8.261, 16.47], [3.709, 4.927, 23.819], [2.343, 4.924, 22.344], [3.944, 6.706, 19.696], [7.845, 4.964, 20.254], [0.9, 4.921, 23.866], [3.709, 1.424, 23.818], [8.959, 4.922, 23.816], [1.23, 6.673, 22.054], [10.161, 6.984, 17.815], [9.009, 3.171, 21.857], [6.152, 8.42, 23.863], [2.646, 4.901, 20.29], [6.481, 3.17, 22.054], [10.315, 5.041, 19.81], [5.007, 10.17, 23.444], [1.371, 8.5, 18.39], [10.344, 8.334, 19.9], [6.151, 1.42, 23.866], [2.766, 3.356, 18.21], [1.23, 3.171, 22.056], [1.23, 10.173, 22.055], [7.594, 4.921, 22.34], [8.177, 1.361, 20.002], [2.342, 1.422, 22.344], [9.051, 6.7, 19.705], [5.292, 1.596, 19.744], [7.592, 8.421, 22.34], [4.059, 10.254, 19.725], [5.065, 4.906, 19.434], [5.482, 10.217, 18.099], [3.758, 10.172, 21.86], [5.006, 6.67, 23.444], [6.479, 6.67, 22.053], [3.759, 6.674, 21.859], [5.527, 5.103, 15.85], [7.574, 6.803, 18.334], [0.901, 8.421, 23.867], [8.046, 9.791, 17.982], [2.671, 1.441, 20.142], [9.008, 3.349, 19.808], [4.993, 7.141, 17.861], [10.479, 2.814, 18.491], [0.901, 1.42, 23.867], [2.958, 4.936, 15.145], [6.151, 4.92, 23.865], [5.136, 8.449, 20.059], [7.803, 8.488, 20.214], [6.478, 5.038, 17.743], [1.719, 1.414, 18.003], [0.673, 8.532, 13.085], [5.394, 2.753, 17.234], [0.119, 10.297, 18.221], [2.084, 2.679, 13.92], [9.454, 10.32, 16.219], [6.163, 5.235, 13.76], [7.79, 3.255, 18.222], [0.257, 5.401, 12.822], [9.638, 7.41, 12.303], [8.384, 9.552, 14.613], [10.041, 6.398, 15.055], [5.152, 3.284, 13.911], [4.53, 6.619, 13.377], [7.142, 6.76, 11.073], [5.816, 2.176, 11.984], [2.503, 4.656, 12.41], [1.401, 0.008, 14.704], [3.419, 7.011, 15.902]]}, "structure_after_r2SCAN": {"cell_angstrom": [10.5, 10.5, 29.0], "elements": "O Si O Si O O O O O O Si O Si O O O O Si O Si O O O Si O O Si O O O O Si Si Si O O Si O Si O O O O O O O Si Si Si O Si O Si Si O Si O O O O Si O Si Si O O O O O O Si O O Hf O O Hf Hf Hf Hf O Hf O O Hf O Hf Hf Hf Hf O Hf O O O Hf O O Hf Hf O O O O O O O O O O O Hf Hf O O O O O Hf O Hf Hf O Hf Hf O O O Hf O O O O O O O Hf O O O O O O O Lu Lu O O O O Lu Lu O O Lu O O O O O Lu Pm O Pm", "tags": "01110011101001001010010001100110000011100011000111010000011110111111101121121222211212222111122112211222212212121121222121121112222112111112121111111111111111111111", "positions_angstrom": [[3.092, 1.121, 7.499], [7.611, 9.929, 13.476], [5.549, 5.834, 9.313], [5.122, 8.454, 13.205], [2.183, 6.984, 5.707], [3.866, 6.94, 7.748], [1.504, 2.599, 8.79], [7.085, 8.959, 9.516], [1.398, 2.722, 11.257], [9.058, 6.115, 8.417], [2.278, 9.794, 13.41], [5.565, 9.463, 7.34], [1.804, 0.98, 8.464], [10.324, 7.324, 10.382], [3.583, 2.873, 5.684], [0.832, 9.074, 6.346], [9.594, 2.603, 10.122], [8.568, 6.41, 6.906], [2.163, 0.434, 9.929], [7.041, 9.083, 7.902], [3.903, 4.361, 7.982], [8.775, 1.791, 16.419], [1.005, 6.893, 8.019], [4.42, 4.039, 6.467], [9.868, 6.897, 6.017], [6.382, 8.985, 14.11], [6.94, 8.406, 11.007], [9.535, 0.22, 5.338], [8.294, 2.97, 7.967], [9.949, 3.902, 14.538], [3.464, 10.334, 18.115], [8.001, 0.454, 5.87], [0.483, 0.132, 6.072], [3.167, 1.306, 5.893], [6.786, 10.088, 5.133], [8.024, 4.979, 6.284], [0.549, 3.236, 9.893], [5.851, 4.612, 11.733], [2.202, 1.87, 14.906], [7.524, 7.674, 7.148], [7.779, 2.079, 5.692], [0.487, 0.898, 7.519], [5.477, 8.786, 11.652], [7.812, 4.538, 10.037], [7.997, 10.326, 7.4], [5.934, 3.531, 6.674], [3.774, 6.914, 6.104], [8.104, 2.993, 9.585], [2.554, 1.49, 11.158], [9.133, 5.413, 16.59], [7.532, 3.424, 6.616], [6.983, 2.102, 10.264], [3.947, 5.738, 8.855], [5.308, 9.598, 5.743], [4.627, 8.132, 5.392], [0.841, 7.464, 6.495], [4.285, 0.281, 5.326], [3.892, 2.376, 11.216], [3.732, 9.082, 13.769], [8.077, 8.995, 12.085], [10.094, 5.329, 13.83], [4.343, 5.45, 5.639], [10.491, 6.302, 9.169], [6.546, 5.409, 10.48], [0.474, 4.832, 9.729], [1.04, 5.064, 16.673], [3.495, 1.917, 15.917], [3.103, 5.674, 10.204], [8.667, 5.9, 13.287], [1.712, 0.873, 5.261], [10.493, 6.302, 16.412], [2.67, 0.422, 12.336], [4.538, 3.489, 21.713], [7.132, 8.764, 18.428], [3.352, 8.683, 20.021], [9.738, 8.735, 23.668], [4.812, 3.638, 15.824], [11.035, 3.484, 23.296], [3.124, 8.737, 22.195], [5.787, 3.485, 23.298], [7.259, 10.485, 21.906], [7.435, 1.694, 18.12], [6.985, 0.804, 13.022], [9.788, 6.984, 21.71], [9.916, 10.277, 19.54], [9.738, 1.737, 23.668], [11.035, 6.984, 23.296], [11.036, 10.484, 23.297], [8.372, 1.734, 22.192], [2.17, 5.016, 18.369], [3.097, 6.814, 18.175], [4.85, 3.455, 19.584], [0.946, 2.06, 16.002], [9.787, 10.483, 21.71], [4.489, 8.737, 23.671], [9.964, 3.451, 16.478], [2.4, 8.504, 16.313], [4.489, 5.241, 23.672], [3.123, 5.238, 22.196], [4.644, 6.998, 19.567], [8.621, 5.296, 20.119], [1.68, 5.235, 23.718], [4.489, 1.738, 23.67], [9.739, 5.236, 23.669], [2.01, 6.986, 21.907], [10.751, 7.408, 17.565], [9.789, 3.485, 21.71], [6.932, 8.734, 23.716], [3.357, 5.159, 20.11], [7.26, 3.484, 21.907], [11.072, 5.401, 19.554], [5.786, 10.484, 23.297], [2.09, 8.786, 18.19], [11.084, 8.631, 19.749], [6.931, 1.734, 23.719], [3.528, 3.568, 18.025], [2.01, 3.485, 21.909], [2.01, 10.487, 21.908], [8.373, 5.234, 22.192], [8.913, 1.668, 19.864], [3.122, 1.736, 22.196], [9.791, 7.026, 19.535], [6.063, 1.826, 19.785], [8.372, 8.735, 22.193], [4.767, 10.541, 19.599], [5.798, 5.242, 19.39], [6.183, 10.55, 18.014], [4.538, 10.486, 21.712], [5.786, 6.984, 23.296], [7.259, 6.984, 21.905], [4.539, 6.988, 21.712], [6.191, 5.318, 15.814], [8.253, 7.132, 18.237], [1.681, 8.735, 23.72], [8.713, 10.154, 17.885], [3.416, 1.742, 19.991], [9.804, 3.703, 19.681], [5.67, 7.449, 17.733], [11.261, 3.112, 18.414], [1.681, 1.734, 23.72], [3.532, 5.075, 15.691], [6.931, 5.234, 23.718], [5.87, 8.734, 19.95], [8.546, 8.818, 20.075], [7.184, 5.352, 17.681], [2.4, 1.662, 17.872], [1.166, 8.776, 12.971], [6.046, 3.089, 17.492], [0.807, 10.573, 18.033], [2.39, 2.922, 13.763], [10.055, 10.646, 16.027], [6.58, 5.38, 13.679], [8.536, 3.573, 18.143], [0.698, 5.55, 12.673], [10.054, 7.651, 12.343], [8.885, 9.858, 14.456], [10.54, 6.642, 14.837], [5.609, 3.416, 14.026], [5.008, 6.877, 13.575], [7.134, 6.808, 11.135], [5.882, 2.324, 12.016], [2.735, 4.556, 12.117], [1.74, 0.274, 14.636], [4.142, 7.171, 15.896]]}, "notes_on_the_results": {"known_limit": "Where our DFT code holds a lanthanide's 4f shell in the core, it uses pslibrary's PAW files with an added f projector. That projector was set by agreement with VASP, so a repeat in VASP isn't wholly independent. "}, "run_times": ["melt and quench of 2 cells with the learned potential PET-MAD, 64 runs (164 atoms): 2,552 to 5,030 s each on 4 vCPUs (AMD EPYC, Intel Xeon).", "r²SCAN relaxation in our DFT code, 128 runs (164 atoms): 147 to 1,136 s each on 16 vCPUs (AMD EPYC, Intel Xeon).", "HSE06 single point in our DFT code, 4 runs (164 atoms): 464 to 1,301 s each on 16 vCPUs (AMD EPYC, Intel Xeon)."]}